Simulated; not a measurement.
{"formula": "Na2PuS3", "space_group": "C2/m", "property": "refractive index and optical absorption", "method": {"name": "r²SCAN by independent particles, moved to HSE06's gap, without excitons, local fields, phonons or spin–orbit coupling", "program": "dft", "known_error": "We have no test on magnets, and in our tests on 54 other crystals with direct gaps over 1.2 eV, it missed the refractive index measured below the gap by 3% on average."}, "notes": ["Spin–orbit coupling, which is left out, splits a partly filled f shell, and may change the gap and this spectrum markedly.", "The onsets share the error of HSE06's gap. We have no test on such magnets, and in our tests on four magnetic dioxides of actinides HSE06 missed the measured gap by 0.3 eV on average.", "Coordinates of k are in the reciprocal axes of the conventional cell.", "The remaining notes are on the crystal's structure and ground state.", "A partly filled 5f shell has several states in r²SCAN, and a calculation can end in one that is up to 0.1 eV per atom above the lowest, with another gap and another ranking of the magnetic orders.", "r²SCAN puts the filled 5f levels of plutonium too high and the empty ones too low, so the real gap may be much wider than r²SCAN's.", "r²SCAN can choose the wrong magnetic order, or give one to a crystal that really has none."], "caution": "Some of these results are doubtful; see the notes after them.", "structure": {"cell": {"a": 6.939, "b": 12.151, "c": 6.954, "beta": 109.88}, "sites": [["Na", "2a", 0, 0, 0], ["Na", "2d", 0, 0.5, 0.5], ["Na", "4g", 0, 0.3403, 0], ["Pu", "4h", 0, 0.167, 0.5], ["S", "4i", 0.2209, 0, 0.7294], ["S", "8j", 0.2459, 0.1784, 0.272]], "relaxed_in": "r²SCAN", "starting_structure": "a calculated one from the Alexandria database"}, "values": {"refractive_index_at_long_wavelengths": 2.39, "electronic_permittivity": 5.72, "refractive_index_at_589_nm": 2.87, "refractive_index_at_589_nm_by_polarisation": {"nearly perpendicular to the ab plane": 2.43, "along b": 2.86, "at 8° from a": 3.31}, "birefringence_at_long_wavelengths": 0.305, "birefringence_at_589_nm": 0.877, "abbe_number": null, "onset_of_direct_absorption_at_1_per_μm_eV": 1.8, "onset_above_band_gap_eV": 0.24, "onset_of_direct_absorption_at_10_per_μm_eV": 2.06, "direct_absorption_at_589_nm_per_μm": 15, "efficiency_of_an_ideal_solar_cell_0.5_μm_thick_by_direct_absorption_percent": 23.1}, "ground_state": {"method": "r²SCAN", "program": "dft", "energy_above_hull_meV_per_atom": 0, "magnetic_order": "ferromagnetic", "kind_of_order_is_decided_in_this_method": false}, "notes_on_the_results": {"notes": ["Every transition is moved up by 1.12 eV, which makes the least direct gap 1.72 eV, as in HSE06. The band gap in HSE06 is 1.56 eV, and without phonons nothing is absorbed between the two.", "The transition across r²SCAN's least direct gap, at the zone-boundary point k = (0, 1, 0.5), is forbidden or nearly so: its Kane energy 2|p|²/m is under 0.01 eV. The first transition at that point whose mean Kane energy is 1 eV or more lies 2.91 eV higher.", "Some polarisation reaches 1 per μm at 1.76 eV, and at 1.95 eV all of them do, a spread of 0.19 eV. The first polarisation lies along b and the last nearly perpendicular to the ab plane, 90° apart.", "Up to 9 eV, the mean ε₂, smoothed by 0.1 eV, has peaks of 3.2 at 2.2 eV, 5.1 at 5.1 eV and 4.8 at 6.4 eV.", "Light of 589 nm lies above the direct gap, so the index there is the real part of a complex one, which we haven't tested and which can change fast with the wavelength. The mean index doesn't rise from 656 nm to 486, where it is 2.90 and 2.55, so it has no Abbe number.", "Sunlight (AM1.5G) offers 27.1 mA/cm² above the band gap of 1.56 eV, of which a film 500 nm thick on a mirror, with no reflection at its front, absorbs 20.1 by direct transitions. With only the radiative loss of a perfect absorber with that gap, a film's efficiency would be 23.1%. That is as uncertain as the absorption near the edge.", "The shift exceeds the gap that it corrects, so the strength of the absorption near the edge is uncertain. Where that absorption is strong, the index is uncertain too, even at long wavelengths. In a magnet one shift for all transitions is crude, and those within an ion's own shell, which colour many such crystals, are missing. With Pu, spin–orbit coupling could lower the edge by anything from almost nothing to about 1.2 eV, and no value from this spectrum is corrected for that. If p, d or f levels of Pu form a band edge, spin–orbit coupling mixes them, which can brighten a weak or forbidden transition, though not one that parity forbids, and can shrink the spread between polarisations. r²SCAN misplaces the f levels of Pu, so the transitions from or to them are unreliable.", "The remaining notes are on the crystal's structure and ground state.", "The ground state's moments on plutonium are the spins alone, without the orbital moments that spin–orbit coupling brings. The real moments on plutonium, and their order, may be quite different, or they may vanish.", "The magnetic order is undecided, since the lowest states are too close to rank with confidence.", "The gap depends on the order: in r²SCAN and on the same k-points, another state, with opposed spins and no net moment, has a gap that is 0.06 eV wider."]}, "run_times": {"this_property": ["HSE06 single point with band energies, 2 runs (12 atoms, 3×3×3 k-mesh, bands at 7 k-points, spin-polarised): 6.0 to 7.7 min each on 16 vCPUs (Intel Xeon).", "PBEsol+U single point, 3 runs (12 atoms, 12 k-points, spin-polarised): 13 to 91 s each on 4 vCPUs (Intel Xeon), summing to 2.5 min.", "PBEsol+U search for the lowest filling of the orbitals (12 atoms, 12 k-points, spin-polarised, light settings): 4.8 min on 4 vCPUs (Intel Xeon).", "r²SCAN single point with independent-particle optics, 2 runs (12 atoms, 160 k-points, spin-polarised): 72 s (1 k-point for the optics, 42 empty bands) and 11 min (76 empty bands, k·p interpolation between the k-points) on 16 vCPUs (Intel Xeon).", "Together these used 7.5 vCPU-hours."]}}